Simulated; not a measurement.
{"formula": "NaEuGeO4", "space_group": "Pnma", "property": "lattice thermal conductivity", "of": {"temperature_K": 300}, "method": {"name": "the phonons' Boltzmann equation with three-phonon, four-phonon and isotope scattering but none by spins, and wave-like tunnelling between branches, on forces from r²SCAN", "program": "The DFT code, phono3py 4.13 and FourPhonon 1.3, with our own scripts for the force constants", "known_error": "In our test of r²SCAN near 300 K on 44 crystals that are bonded in three dimensions, it lay typically 13% above single crystals' measured values and 50% above polycrystals', and one in ten was off by a factor of 2. None of those was a metal or a magnet, or held hydrogen."}, "notes": ["The crystal is taken as perfectly ordered, and any mixing of its elements on one kind of site, as in a solid solution, would usually lower the conductivity, and greatly if their masses differ widely.", "The conductivity is a mean over directions, for the perfect lattice as it is at 0 K, whether or not that survives to this temperature.", "The force constants were fitted to the forces in 50 randomly displaced supercells, with Born charges found by perturbation theory with PBEsol+U, on the crystal as relaxed in that, with a U of 8.8 eV on Eu.", "The forces are those of the ferromagnetic state that was calculated, at 0 K. Heat that the spins carry is left out, and so is their scattering of phonons. That scattering would lower the lattice's part, above all where the spins are disordered. In our test at 300 K, MnF₂, MnO and MnTe, and NiO and Fe₂O₃ with a U, came out at 0.7 to 1.4 times their measured conductivities, but Cr₂O₃ at 3.4 times.", "The strongest bonds set the cubic forces' share, which says little of a loosely held atom.", "The carriers' medians are weighted by the heat that each mode carries, and that of the free path needn't be the product of the other two. These medians follow whichever modes still carry the heat, so more scattering can raise them.", "Branches are counted from the lowest at each wavevector.", "The phonons' mesh has 189 wavevectors, and a listed mode's share of the heat is that of all its equivalent wavevectors together. The modes nearest Γ also stand for the longer waves that the mesh misses, so their shares, and those of the lowest frequencies, depend on the mesh.", "Tunnelling between branches is in the conductivity, and is left out of the shares of the heat and of the medians.", "An element's sites are numbered in the order in which the structure lists them.", "The heat capacity and the diffusivity too are the vibrations' alone.", "Wavevectors q are in the reciprocal axes of the conventional cell.", "The remaining notes are on the crystal's structure and ground state.", "r²SCAN puts Eu's filled 4f levels too high, which narrows the gap of a compound of divalent Eu or closes it, and its volume can be 5% too small. It also binds trivalent Eu too weakly, by about 0.6 eV for each Eu atom beyond its usual error, in our test against measurement.", "Beside the open 4f shell of trivalent Ce, Eu or Yb, the gap in r²SCAN usually opens at the 4f levels, and was 4 to 8 times too narrow in our tests on five oxides.", "r²SCAN can choose the wrong magnetic order, or give one to a crystal that really has none."], "caution": "The crystal's structure or ground state is in some doubt; see the notes after the results.", "structure": {"cell": {"a": 11.533, "b": 6.612, "c": 5.262}, "sites": [["Na", "4a", 0, 0, 0], ["Eu", "4c", 0.2222, 0.25, 0.4916], ["Ge", "4c", 0.4064, 0.25, 0.9383], ["O", "4c", 0.0475, 0.25, 0.6837], ["O", "4c", 0.3953, 0.25, 0.2671], ["O", "8d", 0.1677, 0.5454, 0.2889]], "relaxed_in": "r²SCAN", "starting_structure": "a calculated one from the Materials Project"}, "values": {"conductivity_W_per_m_K": 3.6, "conductivity_by_axis_W_per_m_K": {"a": 3.0, "b": 4.2, "c": 3.6}, "isotopically_pure_conductivity_W_per_m_K": 3.6, "conductivity_in_100_nm_grains_W_per_m_K": 2.5, "conductivity_by_axis_within_one_100_nm_grain_W_per_m_K": {"a": 2.1, "b": 3.0, "c": 2.5}, "frequency_below_which_heat_is_carried_in_100_nm_grains_cm-1": {"50%": 62, "90%": 148}, "percent_of_heat_by_the_lowest_three_branches_in_100_nm_grains": 58, "lattice_thermal_diffusivity_mm2_per_s": 1.6, "isochoric_heat_capacity_MJ_per_m3_K": 2.29, "heat_carriers": {"median_free_path_nm": 31, "median_speed_km_per_s": 2.5, "median_lifetime_ps": 13, "percent_of_heat_capacity_that_carries_half_the_heat": 0.79}, "frequency_below_which_heat_is_carried_cm-1": {"50%": 50, "90%": 123}, "percent_of_heat_by_frequency_cm-1": {"0 to 40": 40, "40 to 60": 21, "60 to 80": 16, "80 to 100": 8, "100 to 120": 5, "120 to 140": 2, "140 to 160": 2, "160 to 180": 1, "180 to 200": 1, "over 200": 5}, "percent_of_heat_by_branch": {"1": 29, "2": 22, "3": 17, "4": 5, "5": 5, "6": 2, "7 to 84": 20}, "modes_that_carry_the_most_heat": [{"branch": 3, "at": "q = (0, 1/7, 0)", "equivalent_wavevectors": 2, "frequency_cm-1": 37, "speed_km_per_s": 4.9, "lifetime_ps": 39, "percent_of_heat": 4.9}, {"branch": 1, "at": "q = (0, 1/7, 1/9)", "equivalent_wavevectors": 4, "frequency_cm-1": 27, "speed_km_per_s": 2.6, "lifetime_ps": 67, "percent_of_heat": 4.3}, {"branch": 3, "at": "q = (0, 0, 1/9)", "equivalent_wavevectors": 2, "frequency_cm-1": 36, "speed_km_per_s": 4.9, "lifetime_ps": 30, "percent_of_heat": 3.6}, {"branch": 1, "at": "q = (1/3, 0, 1/9)", "equivalent_wavevectors": 4, "frequency_cm-1": 33, "speed_km_per_s": 2.6, "lifetime_ps": 43, "percent_of_heat": 3.5}, {"branch": 2, "at": "q = (1/3, 1/7, 1/9)", "equivalent_wavevectors": 8, "frequency_cm-1": 38, "speed_km_per_s": 2.5, "lifetime_ps": 24, "percent_of_heat": 2.9}, {"branch": 2, "at": "q = (0, 1/7, 0)", "equivalent_wavevectors": 2, "frequency_cm-1": 20, "speed_km_per_s": 2.8, "lifetime_ps": 69, "percent_of_heat": 2.8}, {"branch": 1, "at": "q = (1/3, 1/7, 0)", "equivalent_wavevectors": 4, "frequency_cm-1": 30, "speed_km_per_s": 2.5, "lifetime_ps": 37, "percent_of_heat": 2.6}, {"branch": 1, "at": "q = (1/3, 1/7, 1/9)", "equivalent_wavevectors": 8, "frequency_cm-1": 36, "speed_km_per_s": 2.6, "lifetime_ps": 19, "percent_of_heat": 2.5}], "heat_capacity_weighted_anharmonic_linewidth_percent_of_frequency": 2.5, "cubic_forces_at_classical_thermal_displacements_percent_of_harmonic": 17, "four_phonon_percent_of_heat_carrying_phonons_scattering": 6, "tunnelling_percent_of_conductivity": 8}, "ground_state": {"method": "r²SCAN", "program": "dft", "energy_above_hull_meV_per_atom": 0, "magnetic_order": "ferromagnetic"}, "notes_on_the_results": {"notes": ["The conductivity would be 6% higher without four-phonon scattering, and unchanged in the relaxation-time approximation.", "Our own correction for the longest sound waves, which phono3py's mesh samples poorly, gives 15% of the conductivity.", "The grains' walls are taken to scatter every phonon. The conductivity in grains includes 0.28 W/(m K) of tunnelling, which was calculated again with the walls' scattering added to the modes' widths. The values by axis within one grain include tunnelling.", "Tunnelling isn't calculated again for the mean values without four-phonon scattering and with one isotope of each element, but is held at 0.28 W/(m K).", "By the fitted force constants, the lowest optical mode at Γ is 63 cm⁻¹, moving the atoms mostly along b, with 74% of its kinetic energy on Eu, 15% on Ge and 11% on O (10% on O3); and the lowest mode of the waves that double the cell, at q = (1/2, 0, 0), is 38 cm⁻¹, moving the atoms mostly along b, with 53% of its kinetic energy on Eu, 22% on Ge and 18% on O (10% on O3). Under 40 cm⁻¹ the fit can be off by tens of cm⁻¹, and can hide a weak instability. A mode can be low because its atoms are heavy, so these shares needn't show which atom is held most loosely.", "A separate calculation of its harmonic spectrum, by frozen waves, found no imaginary mode at its own wavevectors.", "The remaining notes are on the crystal's structure and ground state.", "Its Eu has a moment of about 6 μB, which marks it as trivalent, or nearly so. The real trivalent ion has no moment in its ground state, since its orbital moment, which is left out here, cancels its spin. r²SCAN also puts its one empty majority-spin 4f level at or just above the Fermi level, which closes any real gap or makes it far too narrow."]}, "run_times": {"this_property": ["Drawing of randomly displaced supercells: 2 s on 4 vCPUs (AMD EPYC).", "r²SCAN single point, 54 runs (spin-polarised): from 45 s (112 atoms, 4 k-points) to 5.8 min (140 atoms, 6 k-points) on 16 vCPUs, summing to 2.1 h.", "PBEsol+U single point, 2 runs (28 atoms, 24 k-points, spin-polarised): 26 to 37 s each on 4 vCPUs (Intel Xeon).", "PBEsol+U single point (28 atoms, 108 k-points, spin-polarised): 90 s on 16 vCPUs (Intel Xeon).", "PBEsol+U search for the lowest filling of the orbitals (28 atoms, 8 k-points, spin-polarised, light settings): 3.6 min on 4 vCPUs (Intel Xeon).", "PBEsol+U relaxation (28 atoms, 24 k-points, spin-polarised, 6 steps): 22 s on 16 vCPUs (AMD EPYC).", "PBEsol+U single point with band energies, 3 runs (28 atoms, 108 k-points, spin-polarised): from 23 s (bands at 35 k-points) to 30 s (bands at 14 k-points) on 16 vCPUs (AMD EPYC), summing to 80 s.", "PBEsol+U DFPT permittivity and Born charges with their ground state (28 atoms, 24 k-points, 192-point k-mesh for the field's response in a reduced basis, spin-polarised): 4.2 min on 16 vCPUs (AMD EPYC).", "phono3py and FourPhonon, phonon Boltzmann transport with three-phonon scattering and randomly sampled four-phonon processes, after a fit of force constants to given forces (28 atoms, 189 three-phonon q-points): 6.3 min on 16 vCPUs (AMD EPYC).", "Together these used 37 vCPU-hours."]}}